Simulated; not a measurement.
{"formula": "PtSe2", "space_group": "P-3m1", "property": "vacancy", "of": {"defect": "Se vacancy", "charge": 0}, "method": {"name": "r²SCAN+rVV10 supercell, relaxed in a fixed cell", "program": "dft", "known_error": "In 25 pure metals the vacancy's energy was 0.3 eV from the measured one on average and up to 1.1 eV off; no alloy or metallic compound was checked, and of magnetic compounds only two oxides, whose O vacancies were 0.3 and 0.9 eV too high."}, "notes": ["It is in a supercell of 54 atoms that repeats every 11.2 Å.", "In the compound the chemical potential of Se is at most its element's, and wherever it is lower, the vacancy costs less by as much.", "The values leave out spin–orbit coupling."], "values": {"formation_energy_with_its_atom_put_in_its_element_eV": 2.14, "the_same_with_no_atom_moved_eV": 2.25, "element_as": "trigonal Se (space group P3_121)", "change_of_net_moment_muB": 0.0}, "structure": {"cell": {"a": 3.729, "c": 5.271}, "sites": [["Pt", "1a", 0, 0, 0], ["Se", "2d", "1/3", "2/3", 0.2464]], "relaxed_in": "r²SCAN+rVV10", "starting_structure": "a measured one from the Crystallography Open Database"}, "ground_state": {"method": "r²SCAN+rVV10", "program": "dft", "energy_above_hull_meV_per_atom": 0, "magnetic_order": "none"}, "notes_on_the_results": {"notes": ["Relaxing moves the nearest atoms: 3 Pt by 0.01 Å inwards on average.", "A learned potential (PET-OMat) gave DFT its first guess, and found no other low minimum by pushing the atoms around this vacancy."]}, "run_times": {"this_property": ["The learned potential PET-OMat, relaxations of a supercell with a vacancy (53 atoms, 1 defect position): 26 s on 16 vCPUs (AMD EPYC).", "r²SCAN+rVV10 relaxation in a fixed cell, 2 runs (16 k-points, 4 steps): 4.2 min (54 atoms) and 5.0 min (53 atoms) on 16 vCPUs.", "r²SCAN+rVV10 single point, 4 runs (53 atoms): from 57 s (16 k-points) to 3.4 min (162 k-points) on 16 vCPUs (AMD EPYC), summing to 8.6 min.", "r²SCAN+rVV10 single point, 2 runs (3 atoms): 7 s (288 k-points) and 18 s (2,916 k-points) on 4 vCPUs (Intel Xeon).", "Together these used 4.9 vCPU-hours.", "Its runs, timed or not, include those on the perfect crystal, but not any shared ones behind its element's energy."]}}